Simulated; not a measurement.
{"formula": "Ca", "space_group": "Fm-3m", "property": "relaxed structure and ground state", "method": {"name": "r²SCAN0", "program": "dft", "in_general": "The crystal is relaxed with density functional theory in a plane-wave PAW code, using r²SCAN0, a hybrid of r²SCAN with a quarter of exact exchange, with spin. DFT starts from a learned potential's guess (PET-MAD or PET-OMat) where that lies near the starting structure, and from the starting structure too where the guess goes far. A few collinear magnetic orders are tried wherever a moment survives, and the relaxation keeps the starting symmetry unless such an order lowers it. All this is at 0 K, for perfectly ordered crystals, without zero-point energy, spin–orbit coupling, a Hubbard U or long-range dispersion forces. Here r²SCAN relaxes each crystal first and searches its magnetic orders. r²SCAN0 then relaxes it again on a coarser k-mesh, and its energy is corrected to the usual mesh by the change that r²SCAN shows between the two. In HSE06, where we tested it, that leaves an error of about 2 meV per atom in an insulator, and up to 20 in a metal. Where both functionals give a crystal no moments and a gap of over 0.15 eV, and r²SCAN shows that the coarser mesh displaces its structure, that is corrected in the same way."}, "notes": ["r²SCAN0 began from r²SCAN's result, and ran on a coarser k-mesh. Its energy is corrected to the usual mesh by the change that r²SCAN shows between the two, which in a metal leaves it uncertain by 5 to 20 meV per atom."], "structure": {"cell": {"a": 5.62}, "sites": [["Ca", "4a", 0, 0, 0]], "relaxed_in": "r²SCAN0", "starting_structure": "a measured one from the Crystallography Open Database", "before_relaxation": {"space_group": "Fm-3m", "cell": {"a": 5.588}, "sites": [["Ca", "4a", 0, 0, 0]]}}, "values": {"volume_Å3_per_atom": 44.37, "density_g_per_cm3": 1.5, "formation_energy_eV_per_atom": 0.0, "band_gap_eV": 0.0, "magnetic_order": "none"}, "measured": ["Measured at 299 K: a = 5.588 Å (Bernstein and Smith, Acta Crystallographica, 1959; COD 9011033). The relaxed volume is 1.7% larger."], "notes_on_the_results": {"notes": ["Relaxed Ca: space group Fm-3m, 1 atom in the primitive cell, 44.37 Å³ per atom, 1.50 g/cm³", "Neighbours: Ca has 12 Ca at 3.97 Å [cuboctahedron].", "Formation energy: 0.000 eV per atom, from fcc Ca (space group Fm-3m).", "Magnetism: no moments.", "r²SCAN had relaxed the crystal to 43.15 Å³ per atom.", "Band gap (r²SCAN0): none, so it is a metal."]}, "run_times": {"this_calculation": ["r²SCAN single point, 3 runs (1 atom): from 1 s (6×6×6 k-mesh, spin-polarised) to 1 s (1,024 k-points) on 4 vCPUs (AMD EPYC), summing to 3 s.", "r²SCAN relaxation, 3 runs (1 atom): from 4 s (17×17×17 k-mesh, 4 steps) to 5 s (13×13×13 k-mesh, spin-polarised, 2 steps) on 4 vCPUs (AMD EPYC), summing to 14 s.", "r²SCAN0 relaxation (1 atom, 1,024 k-points, 4 steps): 42 s on 16 vCPUs (AMD EPYC).", "Together these used 12 vCPU-minutes."]}}